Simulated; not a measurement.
{"formula": "VB2O4", "space_group": "C2/c", "property": "infrared spectrum", "method": {"name": "r²SCAN+U (U = 1 eV on V), from the harmonic vibrations at Γ and the Born charges, with those charges from Berry phases, and with the electronic permittivity in HSE06", "program": "dft", "known_error": "In our tests of r²SCAN on 200 measured infrared and Raman lines of 41 crystals, half of the frequencies were within 1.6% and nine in ten within 7%, soft ones worst, but no intensity was compared with a measurement; none of those tests was on a magnet."}, "notes": ["In our tests HSE06's electronic permittivity was 5% below the measured one in MnO, and 7 to 25% below PBEsol+U's in four oxides.", "By symmetry, the optical modes are 10Ag + 11Bg, seen in Raman spectra alone; and 9Au + 9Bu, seen in infrared spectra alone.", "Only a few kinds of bond are examined in naming a mode's motion, so it may also stretch others.", "The lines are at their harmonic, transverse frequencies. Stability away from Γ wasn't calculated. Intensities are areas, averaged over directions and for a mole of the formula as it's written. A relative one has the largest as 100, and is null where symmetry forbids the line. Brackets give the direction of the field that is absorbed. Only the main shares of the kinetic energy are given.", "The remaining notes are on the crystal's structure and ground state.", "In our tests on oxides, the gap in r²SCAN with a U missed measured ones by 0.5 eV on average, and was about as often too wide as too narrow.", "r²SCAN+U can choose the wrong magnetic order, or give one to a crystal that really has none."], "values": {"infrared_active_lines": 18, "strongest_line_cm-1": 1007, "its_intensity_km_per_mol": 1860, "total_intensity_km_per_mol": 6224, "highest_polar_longitudinal_frequency_cm-1": 1220, "lines": [{"frequency_cm-1": 243, "symmetry": "Bg", "relative_intensity": null, "raman_active": true, "kinetic_energy": "V 87%"}, {"frequency_cm-1": 246, "symmetry": "Ag", "relative_intensity": null, "raman_active": true, "kinetic_energy": "V 91%"}, {"frequency_cm-1": 285, "symmetry": "Bg", "relative_intensity": null, "raman_active": true, "kinetic_energy": "V 88%"}, {"frequency_cm-1": 294, "symmetry": "Ag", "relative_intensity": null, "raman_active": true, "kinetic_energy": "O 77%, B 22%"}, {"frequency_cm-1": 298, "symmetry": "Au (∥ b)", "relative_intensity": 3, "raman_active": false, "kinetic_energy": "O 51%, V 41%"}, {"frequency_cm-1": 308, "symmetry": "Bu (⊥ b)", "relative_intensity": 4, "raman_active": false, "kinetic_energy": "V 49%, O 42%"}, {"frequency_cm-1": 333, "symmetry": "Bu (⊥ b)", "relative_intensity": 7, "raman_active": false, "kinetic_energy": "V 52%, O 43%"}, {"frequency_cm-1": 375, "symmetry": "Bg", "relative_intensity": null, "raman_active": true, "kinetic_energy": "O 82%"}, {"frequency_cm-1": 382, "symmetry": "Au (∥ b)", "relative_intensity": 2, "raman_active": false, "kinetic_energy": "O 75%, V 19%"}, {"frequency_cm-1": 408, "symmetry": "Bu (⊥ b)", "relative_intensity": 1, "raman_active": false, "kinetic_energy": "O 75%"}, {"frequency_cm-1": 418, "symmetry": "Ag", "relative_intensity": null, "raman_active": true, "kinetic_energy": "O 71%, B 26%"}, {"frequency_cm-1": 424, "symmetry": "Au (∥ b)", "relative_intensity": 3, "raman_active": false, "kinetic_energy": "O 79%, B 18%"}, {"frequency_cm-1": 458, "symmetry": "Ag", "relative_intensity": null, "raman_active": true, "kinetic_energy": "O 96%"}, {"frequency_cm-1": 462, "symmetry": "Bg", "relative_intensity": null, "raman_active": true, "kinetic_energy": "O 76%"}, {"frequency_cm-1": 487, "symmetry": "Bu (⊥ b)", "relative_intensity": 9, "raman_active": false, "kinetic_energy": "O 81%"}, {"frequency_cm-1": 516, "symmetry": "Au (∥ b)", "relative_intensity": 0, "raman_active": false, "kinetic_energy": "O 93%"}, {"frequency_cm-1": 573, "symmetry": "Bg", "relative_intensity": null, "raman_active": true, "kinetic_energy": "O 90%"}, {"frequency_cm-1": 602, "symmetry": "Ag", "relative_intensity": null, "raman_active": true, "kinetic_energy": "O 51%, B 48%"}, {"frequency_cm-1": 602, "symmetry": "Bg", "relative_intensity": null, "raman_active": true, "kinetic_energy": "O 72%, B 28%", "motion": "stretches B–O"}, {"frequency_cm-1": 630, "symmetry": "Ag", "relative_intensity": null, "raman_active": true, "kinetic_energy": "O 86%", "motion": "stretches B–O"}, {"frequency_cm-1": 650, "symmetry": "Bu (⊥ b)", "relative_intensity": 2, "raman_active": false, "kinetic_energy": "O 89%"}, {"frequency_cm-1": 653, "symmetry": "Bg", "relative_intensity": null, "raman_active": true, "kinetic_energy": "B 60%, O 40%"}, {"frequency_cm-1": 712, "symmetry": "Au (∥ b)", "relative_intensity": 4, "raman_active": false, "kinetic_energy": "O 95%"}, {"frequency_cm-1": 715, "symmetry": "Ag", "relative_intensity": null, "raman_active": true, "kinetic_energy": "O 60%, B 39%"}, {"frequency_cm-1": 743, "symmetry": "Bu (⊥ b)", "relative_intensity": 11, "raman_active": false, "kinetic_energy": "O 88%"}, {"frequency_cm-1": 775, "symmetry": "Au (∥ b)", "relative_intensity": 39, "raman_active": false, "kinetic_energy": "B 64%, O 36%", "motion": "stretches B–O"}, {"frequency_cm-1": 808, "symmetry": "Bg", "relative_intensity": null, "raman_active": true, "kinetic_energy": "O 96%"}, {"frequency_cm-1": 863, "symmetry": "Bg", "relative_intensity": null, "raman_active": true, "kinetic_energy": "O 78%, B 22%", "motion": "stretches B–O"}, {"frequency_cm-1": 874, "symmetry": "Ag", "relative_intensity": null, "raman_active": true, "kinetic_energy": "O 98%"}, {"frequency_cm-1": 925, "symmetry": "Au (∥ b)", "relative_intensity": 10, "raman_active": false, "kinetic_energy": "O 51%, B 49%", "motion": "stretches B–O"}, {"frequency_cm-1": 930, "symmetry": "Bu (⊥ b)", "relative_intensity": 66, "raman_active": false, "kinetic_energy": "B 76%, O 24%", "motion": "stretches B–O"}, {"frequency_cm-1": 967, "symmetry": "Bu (⊥ b)", "relative_intensity": 15, "raman_active": false, "kinetic_energy": "B 76%, O 24%", "motion": "stretches B–O"}, {"frequency_cm-1": 977, "symmetry": "Ag", "relative_intensity": null, "raman_active": true, "kinetic_energy": "B 56%, O 44%", "motion": "stretches B–O"}, {"frequency_cm-1": 985, "symmetry": "Au (∥ b)", "relative_intensity": 42, "raman_active": false, "kinetic_energy": "O 63%, B 37%", "motion": "stretches B–O"}, {"frequency_cm-1": 1007, "symmetry": "Bu (⊥ b)", "relative_intensity": 100, "raman_active": false, "kinetic_energy": "B 60%, O 40%", "motion": "stretches B–O"}, {"frequency_cm-1": 1088, "symmetry": "Bg", "relative_intensity": null, "raman_active": true, "kinetic_energy": "B 93%", "motion": "stretches B–O"}, {"frequency_cm-1": 1101, "symmetry": "Ag", "relative_intensity": null, "raman_active": true, "kinetic_energy": "B 90%", "motion": "stretches B–O"}, {"frequency_cm-1": 1107, "symmetry": "Au (∥ b)", "relative_intensity": 16, "raman_active": false, "kinetic_energy": "B 89%", "motion": "stretches B–O"}, {"frequency_cm-1": 1130, "symmetry": "Bg", "relative_intensity": null, "raman_active": true, "kinetic_energy": "B 63%, O 37%", "motion": "stretches B–O"}]}, "structure": {"cell": {"a": 9.576, "b": 5.574, "c": 4.443, "beta": 108.67}, "sites": [["V", "4e", 0, 0.1413, 0.25], ["B", "8f", 0.1864, 0.3928, 0.8752], ["O", "8f", 0.1389, 0.4128, 0.5334], ["O", "8f", 0.1481, 0.1508, 0.9797]], "relaxed_in": "r²SCAN+U (U = 1 eV on V)", "starting_structure": "a calculated one from the Open Quantum Materials Database"}, "ground_state": {"method": "r²SCAN+U", "program": "dft", "energy_above_hull_meV_per_atom": 0, "magnetic_order": "antiferromagnetic"}, "notes_on_the_results": {"notes": ["The Born charges, as means over directions and each element's atoms, are 2.09 for V, 2.51 for B and −1.78 for O. A line's dipole needn't follow from the mean Born charges, since their principal values run from −2.42 to −1.04 for O."]}, "run_times": {"this_property": ["r²SCAN+U finite-difference Γ-point phonons with their ground state (28 atoms, 40 k-points, spin-polarised): 3.0 min on 16 vCPUs (AMD EPYC).", "r²SCAN+U single point with Berry-phase polarisation, 22 runs (28 atoms, 60 k-points, spin-polarised): 8 to 28 s each on 16 vCPUs, summing to 6.3 min.", "HSE06 single point (28 atoms, 12 k-points, spin-polarised): 20 s on 16 vCPUs (AMD EPYC).", "HSE06 DFPT permittivity and Born charges with their ground state (28 atoms, 12 k-points, further k-points of its own for the field's response, spin-polarised): 4.7 min on 16 vCPUs (AMD EPYC).", "Together these used 3.8 vCPU-hours."]}}